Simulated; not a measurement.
{"formula": "ZrRh2Al5", "space_group": "I4/mmm", "property": "plasma frequency and Fermi velocity", "method": {"name": "r²SCAN", "program": "The DFT code and BoltzTraP2 26.3.1", "known_error": "In our tests on 28 metals, its plasma frequencies missed the measured ones by 13% in the median and were mostly too high, most of all in the magnets Fe and FeSn, at 1.7 and 2.6 times the measured."}, "notes": ["BoltzTraP2 interpolated the bands from 1066 irreducible k-points. The sums over the Fermi surface are at 300 K, without spin–orbit coupling. The plasma frequency is Drude's, unscreened. All electrons are taken to have one mean free path λ, which isn't calculated. Correlations that make electrons heavier are left out."], "values": {"plasma_frequency_eV": 3.5, "rms_fermi_velocity_1e5_m_per_s": 3.69, "resistivity_times_mean_free_path_1e-16_ohm_m2": 16.8, "lowest_plasma_frequency_eV": 2.47, "highest_plasma_frequency_eV": 3.91, "resistivity_times_mean_free_path_along_best_axis_1e-16_ohm_m2": 13.6, "resistivity_times_mean_free_path_along_worst_axis_1e-16_ohm_m2": 31.7}, "structure": {"cell": {"a": 4.076, "c": 14.901}, "sites": [["Zr", "2a", 0, 0, 0], ["Rh", "4e", 0, 0, 0.2386], ["Al", "2b", 0, 0, 0.5], ["Al", "8g", 0, 0.5, 0.145]], "relaxed_in": "r²SCAN", "starting_structure": "a calculated one from the Alexandria database"}, "ground_state": {"method": "r²SCAN", "program": "dft", "energy_above_hull_meV_per_atom": 78, "magnetic_order": "none"}, "notes_on_the_results": {"notes": ["The plasma frequency is 3.91 eV in the ab plane and 2.47 along c, with a root mean square of 3.50. On their own k-mesh, these sums have 0.53 states per eV and atom at the Fermi level.", "The resistivity times λ is 13.6 × 10⁻¹⁶ Ω m² in the ab plane and 31.7 along c, with a harmonic mean of 16.8."]}, "run_times": {"this_property": ["r²SCAN single point with band energies, 2 runs (8 atoms, 400 k-points): 8 s (bands at 65 k-points) and 11 s (bands at 161 k-points) on 4 vCPUs (AMD EPYC).", "r²SCAN single point with band energies, 5 runs (8 atoms, 400 k-points): from 7 s (bands at 387 k-points) to 11 s (bands at 1,066 k-points) on 16 vCPUs (AMD EPYC), summing to 44 s.", "BoltzTraP2, band interpolation and Boltzmann transport, 4 runs (8 atoms, 5 bands): from 5 s (65 irreducible k-points) to 11 s (1,066 irreducible k-points) on 4 vCPUs (AMD EPYC), summing to 27 s.", "Together these used 15 vCPU-minutes."]}}